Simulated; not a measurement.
{"material": "amorphous Si₆₆La₃₄ oxynitride with 26% N", "nominal_atomic_percent": {"La": 12.98, "N": 16.07, "O": 45.75, "Si": 25.2}, "how_its_cells_were_made": "The learned potential PET-MAD-S 1.6 cooled 6 melts of about 99 atoms (starting temperature 3800 to 4100 K) at 83 to 91 K/ps, with its pressure corrected to DFT's, to 45% of their starting temperature, and then to 300 K in a few ps. VASP, in r²SCAN+rVV10 without spin, then relaxed each glass's atoms and volume at 0 K. Springs kept the hot anions from pairing. So fast a quench leaves more disorder than a real glass has, and the composition may really crystallise or unmix.", "cell": "Number 4 of 6. One cell's values scatter about the glass's.", "atoms_in_the_cell": {"La": 13, "N": 15, "O": 45, "Si": 24}, "structure": {"method": "A learned potential's quench, last relaxed in r²SCAN+rVV10 by our DFT code.", "cubic_cell_side_angstrom": 10.97, "positions_angstrom": {"La": [[8.74, 7.92, 3.52], [1.75, 10.67, 0.02], [5.55, 6.73, 5.47], [4.66, 1.27, 9.18], [1.42, 10.56, 6.17], [4.48, 9.94, 3.14], [7.24, 6.39, 10.27], [4.4, 6.0, 1.96], [10.88, 5.53, 8.95], [10.43, 3.17, 5.8], [9.63, 0.84, 8.56], [10.96, 4.97, 1.67], [4.03, 2.32, 5.18]], "N": [[5.3, 8.02, 0.67], [1.99, 3.81, 6.23], [3.05, 3.75, 8.82], [6.76, 4.78, 1.15], [0.81, 10.41, 8.43], [10.44, 10.05, 3.74], [8.2, 8.24, 0.83], [1.26, 7.5, 8.33], [6.49, 2.67, 5.4], [3.94, 10.29, 10.24], [5.46, 10.71, 7.56], [8.09, 7.36, 5.96], [10.05, 6.41, 0.01], [7.2, 0.3, 9.61], [3.6, 6.0, 7.28]], "O": [[8.14, 2.8, 7.61], [2.26, 2.96, 2.55], [6.38, 1.97, 0.44], [5.8, 0.96, 3.59], [2.09, 5.85, 2.58], [3.5, 4.94, 0.25], [8.4, 9.81, 5.26], [6.1, 8.68, 9.25], [8.93, 5.5, 2.99], [1.79, 6.37, 5.24], [5.26, 3.52, 7.44], [3.5, 7.68, 3.72], [10.92, 3.33, 3.59], [4.73, 3.2, 2.02], [9.88, 5.25, 6.49], [8.04, 9.63, 7.8], [10.08, 8.78, 9.69], [10.14, 0.67, 6.04], [10.79, 1.15, 10.51], [6.43, 5.72, 3.6], [5.5, 8.97, 5.42], [6.61, 8.55, 2.94], [7.24, 3.11, 2.86], [3.56, 0.75, 1.95], [9.64, 3.21, 0.92], [3.71, 7.65, 9.46], [10.8, 8.92, 1.22], [4.0, 4.89, 4.85], [6.46, 10.41, 1.18], [1.51, 1.4, 4.52], [7.16, 5.03, 6.56], [0.27, 1.28, 2.0], [0.45, 2.69, 8.02], [1.02, 4.21, 10.59], [5.48, 5.33, 9.24], [10.26, 8.74, 6.97], [3.71, 10.78, 5.39], [0.64, 7.79, 3.47], [8.69, 0.75, 1.0], [2.85, 1.52, 7.34], [2.96, 2.36, 0.07], [8.61, 6.25, 8.43], [8.53, 1.2, 4.08], [1.99, 9.74, 2.32], [3.4, 8.77, 7.03]], "Si": [[9.78, 8.05, 0.19], [6.87, 3.41, 6.82], [2.92, 7.51, 8.04], [7.03, 1.85, 4.09], [0.51, 9.27, 2.7], [4.67, 8.77, 10.2], [7.48, 4.91, 2.7], [2.58, 3.92, 10.45], [2.77, 5.24, 5.88], [0.97, 2.15, 3.21], [6.7, 8.78, 1.32], [2.03, 2.91, 7.65], [10.05, 1.69, 0.88], [6.27, 3.21, 1.45], [3.42, 2.27, 1.65], [8.67, 8.82, 6.55], [0.2, 8.84, 8.43], [6.66, 10.07, 8.55], [2.04, 6.95, 3.74], [4.6, 9.83, 6.42], [8.49, 5.98, 6.84], [9.44, 10.96, 4.71], [7.25, 0.54, 0.29], [4.39, 4.74, 8.27]]}}, "density": {"method": "The volume that VASP's r²SCAN+rVV10 gave after the learned potential's quench.", "known_error": "It was 4% from the measured density (root mean square) in 45 oxide glasses and dense films.", "g_per_cm3": 4.29}, "thermal_conductivity": {"method": "Calculated by the harmonic theory of Allen and Feldman, in r²SCAN+rVV10 without spin, by our plane-wave PAW DFT code. That relaxed the cell's atoms again at its volume, to 0.003 eV/Å, and found its force constants by perturbation theory, at 500 eV and Γ. They were interpolated to 4×4×4 wavevectors, with the long-ranged forces of the Born charges. A mode's diffusivity sums its couplings to the others by the heat flux, and we gave that sum's delta function a Gaussian's standard deviation of 1.4 meV, which is four spacings of the lower half of the modes. The modes have Bose–Einstein statistics, and the structure is frozen at every temperature. Anharmonicity, the long free paths of sound waves, any electrons' heat and a film's interfaces are left out.", "known_error": "It usually reads low, and it failed its check on films. For about 55 bulk oxide glasses at room temperature, it gave a median 0.8 of the measured value, and 0.65 to 1.1 for eight in ten. About a quarter of those were measured as diffusivities, which we multiplied by our own heat capacities. For 19 oxide and nitride films the median was 0.8 too, but that range was 0.5 to 1.6, and it predicted the changes between one laboratory's films no better than assuming none. In–Zn and In–Ga–Zn oxides read 0.45 to 0.75, and no oxide of Hf or Zr could be checked. Other temperatures are nearly unchecked, and the cold values can be much lower still, as Si₃N₄'s was at 100 K.", "at_300_k_w_per_m_k": 0.739, "along_x_y_and_z_at_300_k_w_per_m_k": [0.814, 0.688, 0.714], "by_temperature_w_per_m_k": {"100 K": 0.377, "150 K": 0.517, "200 K": 0.616, "250 K": 0.687, "300 K": 0.739, "400 K": 0.809, "500 K": 0.851, "600 K": 0.878}}, "dielectric_response": {"method": "Perturbation theory in r²SCAN+rVV10 by our DFT code, on a shifted 2×2×2 mesh, with the ions' part from the harmonic modes at Γ. One soft mode can dominate that part in a cell.", "known_error": "These weren't themselves checked against measurements. In 356 oxide cells both constants were a median 2% above those of a method in VASP, whose static constant erred by about 25% against measured oxides. That one was 1.6 to 1.8 times too high for five of nine films with much La or Zr, and only 0.4 to 0.6 of the four highest measured constants, those of Nb₂O₅, SrTa₂O₆, LaLuO₃ and a bismuth borate.", "electronic_dielectric_constant": 3.52, "static_dielectric_constant": 13.6, "mean_born_charges_e": {"La": 4.01, "N": -2.47, "O": -2.06, "Si": 3.24}}, "run_times": ["r²SCAN+rVV10 relaxation, perturbation theory with a field and Allen–Feldman sums in our DFT code (97 atoms): 525 s on 16 vCPUs (AMD EPYC)."]}